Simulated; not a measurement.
{"material": "amorphous Ti₅₉Nb₂₈Si₁₃ oxide", "family": "optical oxide films and glasses", "design": {"base": "Ti", "second": "Si", "second_percent": 13, "third": "Nb", "third_percent": 28, "fourth": null, "fourth_percent": 0}, "nominal_atomic_percent": {"Nb": 8.92, "O": 68.15, "Si": 4.14, "Ti": 18.79}, "method": "One cell of this glass, which learned potentials quenched from the melt and DFT then relaxed. One cell's values scatter about the glass's. Springs kept the hot anions from pairing. So fast a quench leaves more disorder than a real glass has, and the composition may really crystallise or unmix. VASP then calculated the cells in r²SCAN+rVV10 at one k-point, without spin. A cell counts as relaxed if no force is over 0.15 eV/Å. A learned potential proposes how the ions follow a strain or a field, and directions in which it slides are pinned. That can leave one cell's modulus a fifth too high. The moduli are Voigt's averages, an upper bound. Neighbours are counted within 1.32 times the cation's usual distance to its three nearest anions, and their means are over the cations. The mean bond length averages each kind of bond's median. The formation energy is from the elements' crystals and molecules, whose runs had their own cutoff and k-meshes, with no correction. The electrons' responses are plain r²SCAN's. The spectrum is of independent electrons on a finer mesh, with the empty bands raised by HSE06's shift. Tauc's line is fitted where α is 30,000 to 200,000 per cm, and no gap is given where it ends well below the cells' lowest transitions. The index is at 633 nm, from ε∞ in a finite field, with that spectrum's dispersion.", "check_against_measurements": {"summary": "Against measurements on dense films and bulk glasses of oxides and oxynitrides, this method's mean error, and its root-mean-square error in a change, were: density 1% low and 5% (45 cases); Young's modulus 18% low and 21% (29 cases); index 1% high and 3% (34 cases); dielectric constant κ 3% low and 37% (76 cases); Tauc gap 13% low and 23% (31 cases, and 1 with no value). Over amorphous materials of all sorts, they were 1% high and 2% for 50 bond lengths, and 1% high and 13% for 53 coordination numbers. No formation energy or thermal conductivity was compared.", "properties": {"density": {"bar": "met", "least_change_taken_as_resolved": "12%"}, "Young's modulus": {"bar": "missed, with an error in a change of 21% (23% among films), against a bar of 11% and 64% for predicting no change", "least_change_taken_as_resolved": "26%"}, "refractive index": {"bar": "missed, with an error in a change of 4.1% among films, against a bar of 3.5% and 19% for predicting no change", "least_change_taken_as_resolved": "7%"}, "dielectric constant κ": {"bar": "missed, with an error in a change of 37% (45% among films), against a bar of 15% and 90% for predicting no change", "least_change_taken_as_resolved": "57%"}, "Tauc gap": {"bar": "missed, with an error in a change of 23%, against a bar of 9% and 39% for predicting no change", "least_change_taken_as_resolved": "26%"}, "mean bond length": {"bar": "missed, with an error in a change of 2.7% among films, against a bar of 2% and 22% for predicting no change", "least_change_taken_as_resolved": "4%"}, "mean coordination number": {"bar": "missed, with an error in a change of 13% (15% among films), against a bar of 10% and 69% for predicting no change", "least_change_taken_as_resolved": "17%"}}}, "atoms_in_the_cell": {"Nb": 10, "O": 69, "Si": 4, "Ti": 18}, "density_g_per_cm3": 3.81, "youngs_modulus_gpa": 61.639, "mean_coordination": 5.375, "mean_bond_length_angstrom": 1.901, "formation_energy_ev_per_atom": -3.073, "static_dielectric_constant": 21.184, "refractive_index": 2.185, "tauc_gap_ev": 4.135, "bulk_modulus_gpa": 55.725, "shear_modulus_gpa": 23.426, "electronic_dielectric_constant": 4.523, "hse06_gap_between_levels_at_gamma_ev": 4.27, "failures": [], "structure_from_the_learned_potential": {"cubic_cell_side_angstrom": 10.904, "positions_angstrom": {"Nb": [[7.595, 10.887, 0.062], [10.698, 5.052, 5.177], [2.627, 1.416, 9.354], [8.27, 10.859, 4.885], [1.33, 4.328, 0.215], [8.138, 6.573, 0.827], [1.182, 7.206, 2.563], [8.524, 3.433, 0.195], [4.087, 5.285, 5.251], [5.066, 3.057, 10.583]], "O": [[6.842, 2.287, 7.082], [9.47, 10.842, 3.453], [0.98, 1.105, 6.007], [1.575, 1.828, 0.013], [2.531, 10.684, 1.862], [1.226, 6.048, 1.015], [3.926, 1.639, 0.152], [1.086, 2.137, 8.449], [6.587, 0.448, 4.161], [9.452, 3.801, 6.423], [2.977, 6.916, 5.258], [9.129, 7.698, 7.638], [3.847, 8.541, 10.086], [4.134, 8.844, 6.917], [8.995, 6.151, 5.166], [9.838, 4.285, 3.595], [8.668, 8.908, 4.685], [6.462, 7.744, 5.833], [5.444, 3.971, 8.843], [6.667, 2.287, 0.005], [6.193, 8.271, 8.389], [9.088, 10.037, 1.057], [6.565, 0.233, 1.596], [9.636, 1.5, 8.278], [9.314, 7.696, 10.472], [4.896, 5.741, 3.607], [0.281, 10.833, 10.286], [0.281, 5.415, 9.356], [8.966, 9.941, 9.407], [2.4, 6.712, 8.486], [3.832, 1.77, 5.953], [6.961, 4.793, 0.301], [2.837, 8.075, 2.487], [4.689, 4.127, 1.19], [5.563, 4.132, 5.877], [3.04, 3.992, 4.578], [2.631, 9.788, 4.433], [8.578, 7.738, 2.223], [8.231, 3.891, 9.251], [3.405, 4.178, 7.171], [0.846, 3.514, 5.77], [1.479, 8.736, 7.14], [8.98, 1.484, 10.784], [0.342, 6.137, 6.612], [8.214, 2.969, 2.033], [9.129, 1.309, 5.84], [0.172, 8.555, 1.451], [7.747, 10.266, 6.74], [0.821, 8.339, 9.601], [7.524, 3.48, 4.505], [1.893, 1.735, 3.49], [2.079, 3.551, 1.653], [7.36, 6.766, 9.856], [2.849, 4.196, 9.933], [4.794, 9.811, 2.943], [10.546, 3.32, 10.834], [4.291, 1.959, 8.676], [6.846, 9.143, 10.654], [7.458, 5.376, 2.7], [0.977, 5.811, 3.814], [5.944, 7.03, 1.153], [4.947, 6.158, 9.68], [9.359, 5.218, 0.839], [2.634, 10.571, 8.914], [4.477, 1.51, 2.725], [7.361, 5.424, 7.297], [0.145, 8.253, 3.797], [6.912, 0.484, 9.195], [4.722, 6.319, 7.112]], "Si": [[5.574, 0.334, 2.877], [3.181, 9.639, 2.914], [8.303, 4.047, 3.227], [5.395, 7.809, 7.043]], "Ti": [[0.393, 6.754, 8.351], [2.776, 1.627, 1.901], [2.658, 8.592, 5.812], [10.385, 9.28, 10.748], [10.692, 1.594, 9.928], [6.911, 5.14, 9.019], [7.919, 0.851, 7.776], [10.675, 2.152, 6.742], [9.692, 9.086, 2.832], [8.295, 7.556, 5.933], [5.442, 7.821, 10.286], [8.122, 8.388, 9.042], [2.217, 2.275, 5.134], [4.796, 2.828, 7.016], [7.602, 3.835, 6.275], [3.659, 5.395, 8.551], [5.707, 5.432, 2.005], [2.422, 8.714, 8.826]]}}, "structure_relaxed_by_dft": {"cubic_cell_side_angstrom": 10.944, "positions_angstrom": {"Nb": [[7.634, 10.915, 0.04], [10.702, 5.142, 5.226], [2.599, 1.414, 9.414], [8.298, 0.044, 4.835], [1.355, 4.27, 0.252], [8.201, 6.591, 0.805], [1.16, 7.279, 2.537], [8.545, 3.435, 0.206], [4.135, 5.289, 5.281], [5.042, 3.04, 10.648]], "O": [[6.858, 2.265, 7.128], [9.491, 10.942, 3.391], [0.974, 1.146, 6.045], [1.533, 1.887, 0.007], [2.532, 10.741, 1.901], [1.261, 5.967, 1.124], [3.894, 1.615, 0.149], [1.08, 2.16, 8.486], [6.607, 0.532, 4.132], [9.445, 3.838, 6.47], [3.03, 6.924, 5.295], [8.92, 7.88, 7.503], [3.897, 8.545, 10.098], [4.078, 8.805, 7.063], [9.027, 6.239, 5.184], [9.879, 4.293, 3.663], [8.61, 9.029, 4.584], [6.381, 7.79, 5.832], [5.453, 3.952, 8.909], [6.665, 2.3, 0.019], [6.189, 8.265, 8.435], [9.16, 10.075, 0.983], [6.593, 0.213, 1.568], [9.649, 1.517, 8.281], [9.395, 7.715, 10.411], [4.978, 5.729, 3.649], [0.301, 10.883, 10.256], [0.441, 5.336, 9.514], [8.995, 9.981, 9.393], [2.491, 6.695, 8.552], [3.821, 1.783, 5.991], [7.015, 4.816, 0.311], [2.829, 8.13, 2.486], [4.744, 4.138, 1.215], [5.562, 4.086, 5.917], [3.031, 4.041, 4.628], [2.686, 9.817, 4.475], [8.642, 7.777, 2.171], [8.251, 3.862, 9.297], [3.427, 4.144, 7.241], [0.81, 3.561, 5.795], [1.489, 8.695, 7.156], [8.993, 1.479, 10.796], [0.238, 6.131, 6.787], [8.258, 2.995, 2.053], [9.199, 1.371, 5.784], [0.173, 8.554, 1.379], [7.745, 10.386, 6.668], [0.892, 8.368, 9.596], [7.537, 3.543, 4.531], [1.912, 1.749, 3.55], [2.153, 3.524, 1.703], [7.415, 6.771, 9.882], [2.918, 4.164, 10.026], [4.814, 9.863, 2.943], [10.562, 3.299, 10.909], [4.267, 1.946, 8.734], [6.908, 9.14, 10.673], [7.526, 5.41, 2.69], [0.899, 5.982, 3.924], [5.997, 7.037, 1.155], [5.02, 6.149, 9.73], [9.418, 5.236, 0.818], [2.643, 10.602, 8.929], [4.51, 1.53, 2.708], [7.336, 5.386, 7.358], [0.138, 8.407, 3.753], [6.914, 0.449, 9.227], [4.746, 6.288, 7.157]], "Si": [[5.603, 0.343, 2.855], [3.195, 9.684, 2.937], [8.346, 4.074, 3.255], [5.384, 7.796, 7.102]], "Ti": [[0.587, 6.689, 8.497], [2.798, 1.648, 1.959], [2.669, 8.591, 5.832], [10.461, 9.298, 10.704], [10.703, 1.605, 9.944], [6.929, 5.131, 9.088], [7.934, 0.835, 7.815], [10.686, 2.202, 6.752], [9.718, 9.176, 2.784], [8.231, 7.684, 5.821], [5.495, 7.826, 10.338], [8.136, 8.414, 9.061], [2.196, 2.318, 5.187], [4.812, 2.786, 7.068], [7.611, 3.832, 6.322], [3.727, 5.336, 8.623], [5.756, 5.447, 2.023], [2.524, 8.775, 8.802]]}}, "run_times": ["melt and quench on the learned potential PET-MAD-S 1.6 (with VASP's single points, to correct its pressure), 6 runs (97 to 104 atoms): 7,114 to 7,956 s each on 4 vCPUs (AMD EPYC).", "r²SCAN+rVV10 relaxation in VASP, 6 runs (97 to 104 atoms): 710 to 3,154 s each on 16 vCPUs (AMD EPYC, Intel Xeon).", "r²SCAN response to a field in VASP, 4 runs (97 to 104 atoms): 1,339 to 4,470 s each on 16 vCPUs (AMD EPYC, Intel Xeon).", "r²SCAN+rVV10 force constants in VASP, 4 runs (97 to 104 atoms): 708 to 1,472 s each on 16 vCPUs (AMD EPYC, Intel Xeon).", "r²SCAN+rVV10 elastic constants in VASP, 6 runs (97 to 104 atoms): 1,311 to 2,344 s each on 16 vCPUs (AMD EPYC, Intel Xeon).", "HSE06 levels in VASP, 4 runs (97 to 104 atoms): 151 to 317 s each on 16 vCPUs (AMD EPYC, Intel Xeon).", "r²SCAN optical spectrum in VASP, 4 runs (97 to 104 atoms): 999 to 1,279 s each on 16 vCPUs (AMD EPYC).", "r²SCAN response to a field in VASP (again, by damped steps, as the Born charges had missed their sum rule) (97 atoms): 4,048 s on 16 vCPUs (AMD EPYC)."]}